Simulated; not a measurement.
{"fragment": "WBr5", "formula": "WBr5", "covered_by": "N(CH3)2*, 4 in the cell, or 3.2 a nm²", "face": "tetragonal WSi₂(112)", "about": "Part of a network of reactions for the thermal atomic layer deposition of WSi2 on itself. The slab was cut from the crystal at rev-vdW-DF2's lattice (a = 3.226, c = 7.858 Å), and is 8.4 Å thick, with its lowest 57% of atoms held and Si outermost. In rev-vdW-DF2 it had the lowest surface energy of 19 endings of 9 low-index faces that aren't polar, each in its smallest cell, at chemical potentials midway between those of the film's equilibria with its two neighbouring solids. In rev-vdW-DF2's tests of this slab with Cl, CO and an adatom, a finer k-mesh than the energies' moved an energy of adsorption by up to 0.005 eV (0.3%), a wider cell (where the site was the same) by 0.04 eV (2.4%), and more held layers by 0.09 eV (5.5%), where the percentages are of those energies' mean size. Its outer atoms shift off their symmetric places, in patterns that lie within 0.02 eV a cell of one another. The film is taken to be this form of the crystal, though it may grow in another, or be amorphous.", "method": "Plane-wave PAW DFT in our DFT code. rev-vdW-DF2 made the structures and vibrations, from starts that learned potentials proposed, and r²SCAN+rVV10, optB88-vdW and RPBE are single points on those structures. optB88-vdW is close kin to rev-vdW-DF2, so their agreement shows little. RPBE has no dispersion, so it binds large fragments too weakly, to the slab and to each other. A star marks what is adsorbed. Energies are electronic, with no zero-point energy unless they say so. PET-MAD ran with D3 dispersion. The slab is W24Si60, with its lowest 48 atoms held, in a cell of 1.24 nm² by 30 Å, with a dipole correction. Its k-mesh is 2×2 shifted for structures and 3×3 for energies, which are extrapolated from a Gaussian smearing of 0.2 eV. Each energy had a search for lower electronic states. rev-vdW-DF2's also tested for a magnet, and the other methods have spin only where it found one. In a bond or a structure the slab's atoms are marked (s) and the layer's (l), and z is from the slab's highest atom under the layer alone. Atoms count as bonded within 1.22 times the sum of their covalent radii plus 0.1 Å, and hollows of different stacking aren't told apart. Wavenumbers are with the slab held still, so by the reduced mass the stretch of a bond to one of its atoms is too low, by up to about half where that atom is much the lighter. The layer is held still too, so the stretch of a heavy atom's bond to one of its light atoms can be several times too low. The layer's copies are spectators, and whatever the equation names is added to them. Every structure has that same count, which stay whole on the slab but are arranged anew, and its energy is taken against the layer alone, as its own search arranged it, which needn't be the lowest way. What is added can squeeze the spectators into the rest of a small cell, which can cost more than on a wide face at this coverage. Only a metal atom that is added, bare or in a complex, may bond to spectators, and not if one of its ligands is their like. Any other bond to one counts as another species, and so as another step. Whether such a layer would form, or last at a process's temperature, isn't tested here.", "the_layer_alone_in_rev-vdW-DF2": {"copies_by_their_bonds": {"N to 1 Si": 4}}, "known_errors": ["Against 9 binding energies of H, O and small molecules on Ru, Rh and Ir, derived from measurements, the mean absolute error was 0.33 eV (29% of the mean size) in rev-vdW-DF2, 0.49 (43%) in r²SCAN+rVV10, 0.33 (29%) in optB88-vdW and 0.29 (25%) in RPBE. In rev-vdW-DF2, all of them were too strong. RPBE's error is mostly that of NH₃ and two alkanes, which it binds too weakly or not at all. In rev-vdW-DF2, 7 differences between them of over 0.2 eV (0.61 on average) were 25% off, and 100% had the right sign. So rev-vdW-DF2 missed our pass mark (0.2 eV and 25%, with differences under 50% off and 85% right in sign). Trends between faces are barely tested. No measured case had a halogen, a precursor or a large ligand, or was on Mo or a compound.", "In all 26 whole reactions that were checked against tabulated enthalpies (of metal halides, carbonyls and RuO₄), all four methods put the way from the gaseous precursor to the film too far uphill, by a mean 1.6 to 1.9 eV a molecule (47% to 57% of the mean size). Their spread doesn't show this error, and how it's shared among the steps is unknown.", "That check is of clean faces. Among spectators only two values were checked, water's binding among O on Ru and CO's barrier to burning among O on Rh (with 0.44 of a layer, against the measured 0.5), and the mean absolute error was 0.18 eV (20% of the mean size) in rev-vdW-DF2, 0.33 (37%) in r²SCAN+rVV10, 0.18 (21%) in optB88-vdW and 0.27 (30%) in RPBE. These are too few for a pass.", "A lower arrangement may exist. A fragment that is no step's reactant has seldom had such a start.", "Of 161 random states and tops on covered faces, a search twice as long from another seed found one lower by over 0.1 eV for 29 (18%), by 1.12 eV at most, and only a higher one for 25. It found one for 1 of the 2 that had none.", "In 14 random cases with no spin in the narrower cells, VASP's r²SCAN+rVV10 gave the saddles' heights over their two ends within 0.008 eV of this program's on average (1.0% of their mean size), and 0.04 eV at worst."], "search": "The learned potential PET-MAD relaxed 56 starts, and then 32 changes to the lowest. The starts brought the free molecule down onto the layer or into a hole in it, or took its poses from the clean face, so a lower form may lie behind a barrier. Some were set aside, as one of the slab's atoms left its site (2 starts). Another learned potential relaxed the lowest again. DFT relaxed 5 of the proposed structures.", "reaction": "WBr5(g) → WBr5*", "its_energy_eV": {"covered": {"rev-vdW-DF2": -1.77, "r²SCAN+rVV10": -1.96, "optB88-vdW": -1.72, "RPBE": 1.59, "range": "3.55 eV, 202% of their mean size (0.24 eV without RPBE)", "signs": "differ, but only by RPBE's"}, "clean": {"rev-vdW-DF2": -3.42, "r²SCAN+rVV10": -3.75, "optB88-vdW": -3.39, "RPBE": -1.75}}, "rise_from_the_clean_face_eV": {"rev-vdW-DF2": 1.65, "r²SCAN+rVV10": 1.8, "optB88-vdW": 1.67, "RPBE": 3.34, "range": "1.69 eV, 80% of their mean size (0.15 eV without RPBE)", "signs": "agree"}, "entrance": "PET-MAD pressed the molecule through the layer onto the slab and lifted it off in several ways, and DFT relaxed only the highest point of the lowest one or two, with the height of its centre held and springs that keep its bonds from stretching far, which can raise it. A point whose layer then moved by over 0.8 Å is passed over, so the easiest way in may be lower. It lay 4.9 Å from the slab, and at -0.67 eV against the free molecule in rev-vdW-DF2. So no clear barrier over the gas was seen, but the potential may hide one further in. The layer moved by up to 0.4 Å in that relaxation, so a point further in may lie higher.", "in_rev-vdW-DF2": {"bonded": "W to 2 Si; Br to 1 Si and 1 W; Br to 1 Si (×3)", "bonded_on_the_clean_face": "W to 2 Si and 1 W; Br to 1 Si (×4)", "bonds_to_the_slab_Å": {"W1–Si(s)": [2.46, 2.51], "Br3–Si(s)": [2.81], "Br3–W(s)": [2.96], "Br4–Si(s)": [2.67], "Br5–Si(s)": [2.48], "Br6–Si(s)": [2.73]}, "own_bonds_Å": {"W1–Br2": 2.62, "W1–Br3": 2.66, "W1–Br4": 2.59, "W1–Br5": 2.62, "W1–Br6": 2.59}, "bader_charge_e": -1.25, "bader_charges_e": {"W1": 1.04, "Br2": -0.51, "Br3": -0.4, "Br4": -0.48, "Br5": -0.47, "Br6": -0.44}, "work_function_eV": {"the_layer_alone": 3.76, "with_it": 4.65}, "moment_of_the_cell_μB": 0.71, "to_the_nearest_spectators_Å": ["Br5–H(l) 2.56", "Br4–H(l) 2.62", "Br6–H(l) 2.68"], "structure_Å": "W1 0.00 0.00 1.58; Br2 0.13 0.32 4.17; Br3 1.98 1.77 1.49; Br4 -1.83 -1.75 2.16; Br5 -1.36 2.17 2.13; Br6 1.92 -1.62 2.21; Si(s) -1.15 0.52 -0.59; Si(s) 1.61 -0.43 -0.23; W(s) 2.97 1.48 -1.28; Si(s) -1.74 -3.30 -0.01; Si(s) -1.69 2.97 -0.20; H(l) -2.75 4.30 2.39; H(l) -4.19 -1.57 3.27; H(l) 4.18 -2.34 3.45"}, "run_times": ["a search for a fragment's layers with the learned potential PET-MAD (165 atoms): 5,395 s on 16 vCPUs (AMD EPYC).", "anneals by molecular dynamics, and relaxations with a learned potential, and not DFT (120 atoms): 59 s on one shared H100.", "relaxations with a learned potential, and not DFT, 2 runs (120 to 126 atoms): 1 to 2 s each on one shared H100.", "rev-vdW-DF2 relaxation of a slab in our DFT code, 10 runs (120 to 126 atoms): 262 to 1,721 s each on 16 vCPUs (AMD EPYC, Intel Xeon).", "rev-vdW-DF2 single point on a slab in our DFT code, with a search for lower electronic states, 3 runs (120 atoms): 31 to 421 s each on 16 vCPUs (AMD EPYC, Intel Xeon).", "a search for a fragment's poses with the learned potential PET-MAD (90 atoms): 1,563 s on 16 vCPUs (Intel Xeon).", "a search for a fragment's poses among spectators with the learned potential PET-MAD (126 atoms): 1,416 s on 16 vCPUs (AMD EPYC).", "r²SCAN+rVV10 single point on a slab in our DFT code, with a search for lower electronic states (120 atoms): 237 s on 16 vCPUs (Intel Xeon).", "optB88-vdW single point on a slab in our DFT code, with a search for lower electronic states (120 atoms): 84 s on 16 vCPUs (Intel Xeon).", "RPBE single point on a slab in our DFT code, with a search for lower electronic states (120 atoms): 40 s on 16 vCPUs (AMD EPYC).", "rev-vdW-DF2 single point on a slab in our DFT code, with a search for lower electronic states, 2 runs (126 atoms): 204 to 447 s each on 32 vCPUs (AMD EPYC, Intel Xeon).", "rev-vdW-DF2 force constants of an adsorbate by finite differences in our DFT code (126 atoms): 2,562 s on 16 vCPUs (Intel Xeon).", "r²SCAN+rVV10 single point on a slab in our DFT code, with a search for lower electronic states, 2 runs (126 atoms): 346 to 645 s each on 32 vCPUs (AMD EPYC, Intel Xeon).", "optB88-vdW single point on a slab in our DFT code, with a search for lower electronic states, 2 runs (126 atoms): 156 to 259 s each on 32 vCPUs (AMD EPYC, Intel Xeon).", "RPBE single point on a slab in our DFT code, with a search for lower electronic states, 2 runs (126 atoms): 105 to 137 s each on 32 vCPUs (AMD EPYC).", "rev-vdW-DF2 relaxation with a molecule's height held in our DFT code, with the learned potential PET-MAD choosing the steps, 2 runs (126 atoms): 191 to 270 s each on 16 vCPUs (AMD EPYC)."]}